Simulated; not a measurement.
{"formula": "YPd2Ga3", "space_group": "P6/mmm", "property": "surface energy and work function", "of": {"face": "(1 0 -1 1)", "terminations": ["half a plane of Pd, with Ga at 0.52 Å beneath it as cut", "half a plane of Pd, with YGa2 at 1.04 Å beneath it as cut"]}, "method": {"name": "r²SCAN on a slab", "program": "dft", "known_error": "In our r²SCAN tests, work functions were 0.2 eV too low on average and up to 0.7 (37 faces of 16 crystals), and five elements' mean surface energies within 21% of measurement; compounds' are untested."}, "notes": ["The surface stress is rough: in our test on one face of a metal, it went from 0.8 to 1.9 N/m with the mesh and the thickness.", "The cut leaves half of one plane on each side, and a face that ends in a whole plane can have very different values.", "The slab's two sides differ, so its energy and stress are their means, and any pair of numbers is in the order of the terminations.", "The slab is bare and stoichiometric. A learned potential (PET-OMat) chose its cut and starting positions, from which r²SCAN relaxed it, with its middle held. A reconstruction may have been missed, and no other thickness was tried."], "values": {"mean_surface_energy_J_per_m2": 1.45, "work_function_eV": [4.51, 4.0], "mean_tensile_surface_stress_averaged_over_directions_N_per_m": 1.6, "outer_atoms_move_out_from_slab_middle_A": [{"Pd": -0.24}, {"Pd": -0.24}]}, "structure": {"cell": {"a": 5.308, "c": 4.245}, "sites": [["Y", "1a", 0, 0, 0], ["Pd", "2c", "1/3", "2/3", 0], ["Ga", "3g", 0.5, 0, 0.5]], "relaxed_in": "r²SCAN", "starting_structure": "a calculated one from the Alexandria database", "slab": {"atoms": 60, "thickness_A": 15.6, "surface_cell": {"a": 6.8, "b": 10.13, "gamma": 74.8}}}, "ground_state": {"method": "r²SCAN", "program": "dft", "energy_above_hull_meV_per_atom": 7, "magnetic_order": "none"}, "notes_on_the_results": {"notes": ["The cut breaks 18.1 Pd–Ga (2.62 Å), 18.1 Y–Ga (3.40 Å), 7.5 Y–Pd (3.06 Å), 6.0 Ga–Ga (2.65 Å) and 4.5 Pd–Pd (3.06 Å) bonds per nm², for the two new faces together.", "Another cut of this face gives 1.47 J/m², as the mean of its two sides.", "Another cut of this face gives 1.46 J/m²."]}, "run_times": {"this_property": ["The learned potential PET-OMat, first guess at the structure, which DFT may not use (6 atoms): 7 s on 4 vCPUs (Intel Xeon).", "The learned potential PET-OMat, screening and relaxations of candidate slabs, 3 runs (at most 112 atoms): from 54 s (1 face) to 6.0 min (12 faces) on 16 vCPUs (AMD EPYC), summing to 8.6 min.", "r²SCAN relaxation in a fixed cell, 6 runs (cell with vacuum): from 21 s (24 atoms, 49 k-points, 7 steps) to 5.8 min (60 atoms, 24 k-points, 5 steps) on 16 vCPUs, summing to 13 min.", "r²SCAN single point, 9 runs: from 17 s (24 atoms, 121 k-points, cell with vacuum) to 4.6 min (60 atoms, 48 k-points, cell with vacuum) on 16 vCPUs, summing to 14 min.", "r²SCAN single point, 3 runs (6 atoms): from 22 s (1,936 k-points) to 87 s (2,541 k-points) on 4 vCPUs (Intel Xeon), summing to 3.0 min.", "Together these used 9.6 vCPU-hours.", "These runs were for 6 cuts of its faces together."]}}